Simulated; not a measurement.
{"molecule": "EtCOOH", "what": "How propionic acid ionises, takes up an electron and breaks into ions, in the gas", "formula": "C3H6O2", "smiles": "CCC(O)=O", "about": "Each species is calculated as one molecule in vacuum, in its lowest form found. Molecules are chosen to fill series, and some have never been made.", "series": ["The ions of the acids RCOOH, in the gas", "Ions by the loss of HOCO from the acids RCOOH, in the gas", "Ions by the loss of OH from the acids RCOOH, in the gas", "Ions by the loss of H from the acids RCOOH, in the gas", "Ions by the loss of CH3 from the acids RCOOH, in the gas"], "method": {"program": "PySCF 2.15.1, with density fitting. Our own code converges most of its orbitals, by direct minimisation, moves the atoms, and does some of its sums in a faster order.", "structures": "Relaxed in ωB97X-D3(BJ) and def2-TZVP (def2-SVP on C and H past 12 atoms), with core potentials beyond Kr, and with diffuse s and p functions for an anion. Differences of its forces gave the harmonic vibrations. Hirshfeld's charges and spins rest on spherical, spin-restricted Hartree–Fock atoms in their ground configurations, with fractional fillings.", "search": "A neutral's shapes, conformers and spins were searched with the learned potential OrbMol-v2, and then with DFT. Each ion was relaxed in its likely spins, first in def2-SVP, from the neutral's structure, from forms that the potential proposed and, with up to 8 atoms, from stretched and bent ones. It's the lowest form that any start reached, even if its bonds changed. Other isomers weren't searched for, and may lie lower. For CH3CH2CO2⁺, a low form with other bonds that the search had passed over was then tried in ωB97M-V. Whatever its spin, such a further form is given only if, with the shared terms, it's over 0.05 eV below the first in ωB97M-V, and below it in another functional too.", "energies": "Differences of single points on those structures, with all electrons and scalar relativity (X2C), in x2c-TZVPPall with diffuse s, p and d functions (on H, x2c-TZVPall with a diffuse s). Each electronic state is the lowest found in ωB97X-D3(BJ), and the other methods start from it. Open shells are unrestricted, and so is a singlet where that was found to lower it. The main method is ωB97M-V, whose VV10 term is added after convergence, and B2GP-PLYP is a double hybrid. Each species has the spin that is lowest in ωB97M-V, unless all three other functionals put another lower. PBE0, and r²SCAN more so, tend to spread a hole or an extra electron too widely, which makes such ions too stable. An anion counts only if it holds its electron, in ωB97M-V and at its own structure, since the energy of one that doesn't depends on the basis.", "CCSD(T)": "On BHandHLYP's determinant of the same state, in x2c-QZVPPall with diffuse s to f functions (on H, x2c-TZVPPall with diffuse s and p). The empty orbitals are cut to the natural ones with fillings over about 10⁻⁴, and MP2 adds the rest. The valence is correlated, with the outer core of groups 1 to 12 and the filled d shell of groups 13 and 14. It isn't extrapolated to a complete basis.", "shared_terms": "Every method's value includes the same spin–orbit shift, from two-component X2C with Boettger's screening, in a split-valence basis, with 30% exact and 70% non-collinear Slater exchange, whose spin part is scaled where a transition metal's spin would otherwise change. In tests that scaling itself lowered a state by up to 0.14 eV (2% of an ionisation energy), and which states had it isn't recorded. The shift can also miss much of a degenerate level's lowering, which matters most in small radicals of heavy metals. Adiabatic values and thresholds are for 0 K, with the same unscaled zero-point energies. Vertical ones have none. An affinity is positive where the anion lies below the neutral.", "neutrals_whose_search_was_refined_in_PBE0-D3(BJ)_in_dft": ["C2H5", "OH", "CH3"]}, "checks_against_measurements": ["On 58 measured vertical ionisation energies of main-group molecules (all closed-shell, and mostly halides, hydrides and organics), ωB97M-V is off by a mean of 0.14 eV (1.3%), which passes the limit of 3% that was set beforehand, as do its trends. Its mean signed error is -0.7%, and its largest is 0.64 eV. Its differences between related molecules are 8% off, and 123 of the 123 that are clearly not zero have the right sign. The other methods' mean errors are PBE0-D3(BJ) 2.6% on 58, r²SCAN-D4 3.9% on 58, B2GP-PLYP-D3(BJ) 1.5% on 58, CCSD(T) 0.8% on 57.", "On 34 measured adiabatic ionisation energies of main-group molecules (mostly small hydrides, halides and alkyls, and none of Ga, In, Sn or Zn), ωB97M-V is off by a mean of 0.16 eV (1.6%), which passes the limit of 3% that was set beforehand, as do its trends. Its mean signed error is -1.5%, and its largest is 0.49 eV. Its differences between related molecules are 6% off, and 62 of the 63 that are clearly not zero have the right sign. The other methods' mean errors are PBE0-D3(BJ) 2.0% on 52, r²SCAN-D4 2.6% on 52, B2GP-PLYP-D3(BJ) 1.4% on 52, CCSD(T) 0.7% on 52. Cases that ωB97M-V was probably fitted to don't count for it.", "On 16 measured thresholds of dissociative ionisation (of halomethanes, three hydrides and three carbonyls), ωB97M-V is off by a mean of 0.25 eV (2.1%), which passes the limit of 3% that was set beforehand, as do its trends. Its mean signed error is -2.1%, and its largest is 0.86 eV. Its differences between related molecules are 8% off, and 20 of the 21 that are clearly not zero have the right sign. The other methods' mean errors are PBE0-D3(BJ) 0.8% on 16, r²SCAN-D4 2.1% on 16, B2GP-PLYP-D3(BJ) 4.0% on 16, CCSD(T) 1.0% on 14.", "Vertical affinities and the other thresholds have no check of their own."], "check_of_the_search": "120 of these molecules, of up to 25 atoms, were drawn at random and calculated again from other starts, with twice the search. Of 63 main-group ones, 59 kept their ionisation energies and adiabatic affinity within 0.05 eV (about 0.5% of an ionisation energy), and in 1 a value changed by over 0.2 eV or only one search found the ion. Of 57 with a transition metal, 54 kept their ionisation energies and adiabatic affinity within 0.05 eV (about 0.5% of an ionisation energy), and in none a value changed by over 0.2 eV or only one search found the ion.", "check_in_a_second_code": "Psi4 1.11 repeated ωB97M-V's single points for 56 small molecules drawn at random, from its own first guess and with no search for the electronic state. Of 99 adiabatic ionisation energies and affinities, 88 agree within 0.02 eV (about 0.2% of an ionisation energy, or 1% of an affinity), and 9 differ by over 0.1 eV. In 8 of those Psi4's total energies are the higher, as they would be if it stopped in a higher state. The median difference is 0.3 meV. ", "ionisation": {"vertical_ionisation_energy": {"eV": {"ωB97M-V": 10.64, "PBE0-D3(BJ)": 10.49, "r²SCAN-D4": 10.36, "B2GP-PLYP-D3(BJ)": 10.76, "CCSD(T)": 10.79}, "agreement": "They agree on its sign, and span 0.43 eV (4% of ωB97M-V's).", "of_which_eV": {"spin–orbit": 0.0}}, "adiabatic_ionisation_energy": {"eV": {"ωB97M-V": 10.25, "PBE0-D3(BJ)": 10.06, "r²SCAN-D4": 9.92, "B2GP-PLYP-D3(BJ)": 10.36, "CCSD(T)": 10.41}, "agreement": "They agree on its sign, and span 0.49 eV (5% of ωB97M-V's).", "of_which_eV": {"zero-point": -0.06, "spin–orbit": 0.0}}, "the_ion's_relaxation_from_the_neutral's_structure_in_ωB97M-V_eV": -0.33, "the_orbital_that_is_emptied_in_ωB97M-V": {"percent_on": {"O 2p": 84, "C 2p": 11}, "rms_radius_Å": 1.4, "without_that_electron_it_is_a": "doublet"}}, "attachment": {"notes": ["At the neutral's structure, EtCOOH⁻ isn't bound in these calculations, so no vertical affinity is given.", "No form of EtCOOH⁻ was found that holds its electron and lies less than 1 eV above EtCOOH, in ωB97X-D3(BJ) and without zero-point energy."]}, "breaking": {"a_threshold_is": "The least energy that an electron has to bring, for two parts at rest in their lowest forms. An ion can appear later than that, since no barrier or rate of breaking is calculated, and attachment happens only at the molecule's resonances, which aren't calculated either. A negative threshold means that the step gives out energy. To break a bond into neutrals or an ion pair, an electron usually has to excite the molecule first, which can take several eV more than the energy given. Only the breaks that are listed were calculated, and another, such as one within a ligand or the loss of H2 or HX, may need less.", "breaks": [{"parts": [{"species": "C2H5", "name": "ethyl radical", "spins": {"C2H5": "doublet", "C2H5⁺": "singlet", "C2H5⁻": "singlet"}, "in_ωB97M-V_eV": {"adiabatic ionisation energy": 7.99, "adiabatic electron affinity": -0.24}}, {"species": "HOCO", "name": "hydroxyformyl radical", "spins": {"HOCO": "doublet", "HOCO⁺": "singlet", "HOCO⁻": "singlet"}, "in_ωB97M-V_eV": {"adiabatic ionisation energy": 7.96, "adiabatic electron affinity": 1.52}}], "thresholds": [{"bond dissociation energy at 0 K": "EtCOOH → C2H5 + HOCO", "eV": {"ωB97M-V": 4.04, "PBE0-D3(BJ)": 3.9, "r²SCAN-D4": 3.69, "B2GP-PLYP-D3(BJ)": 3.92, "CCSD(T)": 4.02}, "agreement": "They agree on its sign, and span 0.35 eV (9% of ωB97M-V's).", "of_which_eV": {"zero-point": -0.29, "spin–orbit": 0.0}}, {"dissociative ionisation": "e⁻ + EtCOOH → C2H5⁺ + HOCO + 2 e⁻", "eV": {"ωB97M-V": 12.04, "PBE0-D3(BJ)": 12.07, "r²SCAN-D4": 11.98, "B2GP-PLYP-D3(BJ)": 12.01, "CCSD(T)": 12.11}, "agreement": "They agree on its sign, and span 0.13 eV (1% of ωB97M-V's).", "of_which_eV": {"zero-point": -0.26, "spin–orbit": 0.0}, "dissociation_energy_of_EtCOOH⁺_into_these_in_ωB97M-V_eV": 1.78}, {"dissociative ionisation": "e⁻ + EtCOOH → C2H5 + HOCO⁺ + 2 e⁻", "eV": {"ωB97M-V": 12.0, "PBE0-D3(BJ)": 11.99, "r²SCAN-D4": 11.82, "B2GP-PLYP-D3(BJ)": 11.9, "CCSD(T)": 12.02}, "agreement": "They agree on its sign, and span 0.20 eV (2% of ωB97M-V's).", "of_which_eV": {"zero-point": -0.27, "spin–orbit": 0.0}, "dissociation_energy_of_EtCOOH⁺_into_these_in_ωB97M-V_eV": 1.75}, {"dissociative attachment": "e⁻ + EtCOOH → C2H5⁻ + HOCO", "eV": {"ωB97M-V": 4.29, "PBE0-D3(BJ)": 4.29, "r²SCAN-D4": 4.13, "B2GP-PLYP-D3(BJ)": 4.26, "CCSD(T)": 4.24}, "agreement": "They agree on its sign, and span 0.16 eV (4% of ωB97M-V's).", "of_which_eV": {"zero-point": -0.33, "spin–orbit": 0.0}}, {"dissociative attachment": "e⁻ + EtCOOH → C2H5 + HOCO⁻", "eV": {"ωB97M-V": 2.52, "PBE0-D3(BJ)": 2.62, "r²SCAN-D4": 2.42, "B2GP-PLYP-D3(BJ)": 2.52, "CCSD(T)": 2.51}, "agreement": "They agree on its sign, and span 0.20 eV (8% of ωB97M-V's).", "of_which_eV": {"zero-point": -0.34, "spin–orbit": 0.0}}, {"ion pair": "e⁻ + EtCOOH → C2H5⁺ + HOCO⁻ + e⁻", "eV": {"ωB97M-V": 10.51, "PBE0-D3(BJ)": 10.79, "r²SCAN-D4": 10.71, "B2GP-PLYP-D3(BJ)": 10.61, "CCSD(T)": 10.6}, "agreement": "They agree on its sign, and span 0.28 eV (3% of ωB97M-V's).", "of_which_eV": {"zero-point": -0.3, "spin–orbit": 0.0}}]}, {"parts": [{"species": "CH3CH2CO", "spins": {"CH3CH2CO": "doublet", "CH3CH2CO⁺": "singlet", "CH3CH2CO⁻": "singlet"}, "in_ωB97M-V_eV": {"adiabatic ionisation energy": 6.72, "adiabatic electron affinity": 0.4}}, {"species": "OH", "name": "hydroxyl radical", "spins": {"OH": "doublet", "OH⁺": "triplet", "OH⁻": "singlet"}, "in_ωB97M-V_eV": {"adiabatic ionisation energy": 12.98, "adiabatic electron affinity": 1.7}}], "thresholds": [{"bond dissociation energy at 0 K": "EtCOOH → CH3CH2CO + OH", "eV": {"ωB97M-V": 4.67, "PBE0-D3(BJ)": 4.61, "r²SCAN-D4": 4.53, "B2GP-PLYP-D3(BJ)": 4.57, "CCSD(T)": 4.63}, "agreement": "They agree on its sign, and span 0.14 eV (3% of ωB97M-V's).", "of_which_eV": {"zero-point": -0.27, "spin–orbit": 0.0}}, {"dissociative ionisation": "e⁻ + EtCOOH → CH3CH2CO⁺ + OH + 2 e⁻", "eV": {"ωB97M-V": 11.38, "PBE0-D3(BJ)": 11.45, "r²SCAN-D4": 11.39, "B2GP-PLYP-D3(BJ)": 11.29, "CCSD(T)": 11.38}, "agreement": "They agree on its sign, and span 0.16 eV (1% of ωB97M-V's).", "of_which_eV": {"zero-point": -0.23, "spin–orbit": 0.0}, "dissociation_energy_of_EtCOOH⁺_into_these_in_ωB97M-V_eV": 1.13}, {"dissociative ionisation": "e⁻ + EtCOOH → CH3CH2CO + OH⁺ + 2 e⁻", "eV": {"ωB97M-V": 17.64, "PBE0-D3(BJ)": 17.57, "r²SCAN-D4": 17.52, "B2GP-PLYP-D3(BJ)": 17.5, "CCSD(T)": 17.56}, "agreement": "They agree on its sign, and span 0.14 eV (1% of ωB97M-V's).", "of_which_eV": {"zero-point": -0.31, "spin–orbit": 0.0}, "dissociation_energy_of_EtCOOH⁺_into_these_in_ωB97M-V_eV": 7.39}, {"dissociative attachment": "e⁻ + EtCOOH → CH3CH2CO⁻ + OH", "eV": {"ωB97M-V": 4.27, "PBE0-D3(BJ)": 4.36, "r²SCAN-D4": 4.28, "B2GP-PLYP-D3(BJ)": 4.28, "CCSD(T)": 4.21}, "agreement": "They agree on its sign, and span 0.15 eV (4% of ωB97M-V's).", "of_which_eV": {"zero-point": -0.35, "spin–orbit": 0.0}}, {"dissociative attachment": "e⁻ + EtCOOH → CH3CH2CO + OH⁻", "eV": {"ωB97M-V": 2.96, "PBE0-D3(BJ)": 3.03, "r²SCAN-D4": 2.92, "B2GP-PLYP-D3(BJ)": 2.83, "CCSD(T)": 2.85}, "agreement": "They agree on its sign, and span 0.20 eV (7% of ωB97M-V's).", "of_which_eV": {"zero-point": -0.27, "spin–orbit": 0.0}}, {"ion pair": "e⁻ + EtCOOH → CH3CH2CO⁺ + OH⁻ + e⁻", "eV": {"ωB97M-V": 9.68, "PBE0-D3(BJ)": 9.87, "r²SCAN-D4": 9.77, "B2GP-PLYP-D3(BJ)": 9.55, "CCSD(T)": 9.6}, "agreement": "They agree on its sign, and span 0.32 eV (3% of ωB97M-V's).", "of_which_eV": {"zero-point": -0.23, "spin–orbit": 0.0}}]}, {"parts": [{"species": "CH3CH2CO2", "spins": {"CH3CH2CO2": "doublet", "CH3CH2CO2⁺": "singlet", "CH3CH2CO2⁻": "singlet"}, "in_ωB97M-V_eV": {"adiabatic ionisation energy, to CH3CH2CO2⁺ (rearranged)": 6.92, "adiabatic electron affinity": 3.27}, "notes": ["CH3CH2CO2⁺ has 1 stretched or broken C–H bond (1.98 Å), 1 stretched or broken C–O bond (2.51 Å), 1 new C–O contact at a bonding distance (1.41 Å) and 1 new O–H contact at a bonding distance (0.96 Å).", "In the search's def2-SVP, the lowest form with the neutral's bonds is a triplet 3.7 eV higher, which may not be a minimum."]}, {"species": "H", "name": "hydrogen atom", "spins": {"H": "doublet", "H⁺": "singlet", "H⁻": "singlet"}, "in_ωB97M-V_eV": {"adiabatic ionisation energy": 13.45, "adiabatic electron affinity": 0.76}}], "thresholds": [{"bond dissociation energy at 0 K": "EtCOOH → CH3CH2CO2 + H", "eV": {"ωB97M-V": 4.69, "PBE0-D3(BJ)": 4.44, "r²SCAN-D4": 4.27, "B2GP-PLYP-D3(BJ)": 4.63, "CCSD(T)": 4.69}, "agreement": "They agree on its sign, and span 0.42 eV (9% of ωB97M-V's).", "of_which_eV": {"zero-point": -0.4, "spin–orbit": 0.0}}, {"dissociative ionisation": "e⁻ + EtCOOH → CH3CH2CO2⁺ (rearranged) + H + 2 e⁻", "eV": {"ωB97M-V": 11.62, "PBE0-D3(BJ)": 11.67, "r²SCAN-D4": 11.7, "B2GP-PLYP-D3(BJ)": 11.54, "CCSD(T)": 11.62}, "agreement": "They agree on its sign, and span 0.16 eV (1% of ωB97M-V's).", "of_which_eV": {"zero-point": -0.32, "spin–orbit": 0.0}, "dissociation_energy_of_EtCOOH⁺_into_these_in_ωB97M-V_eV": 1.36}, {"dissociative ionisation": "e⁻ + EtCOOH → CH3CH2CO2 + H⁺ + 2 e⁻", "eV": {"ωB97M-V": 18.15, "PBE0-D3(BJ)": 18.08, "r²SCAN-D4": 17.87, "B2GP-PLYP-D3(BJ)": 18.2, "CCSD(T)": 18.29}, "agreement": "They agree on its sign, and span 0.42 eV (2% of ωB97M-V's).", "of_which_eV": {"zero-point": -0.4, "spin–orbit": 0.0}, "dissociation_energy_of_EtCOOH⁺_into_these_in_ωB97M-V_eV": 7.89}, {"dissociative attachment": "e⁻ + EtCOOH → CH3CH2CO2⁻ + H", "eV": {"ωB97M-V": 1.42, "PBE0-D3(BJ)": 1.39, "r²SCAN-D4": 1.35, "B2GP-PLYP-D3(BJ)": 1.34, "CCSD(T)": 1.39}, "agreement": "They agree on its sign, and span 0.08 eV (6% of ωB97M-V's).", "of_which_eV": {"zero-point": -0.38, "spin–orbit": 0.0}}, {"dissociative attachment": "e⁻ + EtCOOH → CH3CH2CO2 + H⁻", "eV": {"ωB97M-V": 3.93, "PBE0-D3(BJ)": 3.86, "r²SCAN-D4": 3.59, "B2GP-PLYP-D3(BJ)": 4.12, "CCSD(T)": 3.97}, "agreement": "They agree on its sign, and span 0.53 eV (13% of ωB97M-V's).", "of_which_eV": {"zero-point": -0.4, "spin–orbit": 0.0}}, {"ion pair": "e⁻ + EtCOOH → CH3CH2CO2⁺ (rearranged) + H⁻ + e⁻", "eV": {"ωB97M-V": 10.85, "PBE0-D3(BJ)": 11.09, "r²SCAN-D4": 11.02, "B2GP-PLYP-D3(BJ)": 11.03, "CCSD(T)": 10.9}, "agreement": "They agree on its sign, and span 0.24 eV (2% of ωB97M-V's).", "of_which_eV": {"zero-point": -0.32, "spin–orbit": 0.0}}]}, {"parts": [{"species": "CH3CHC(O)OH", "spins": {"CH3CHC(O)OH": "doublet", "CH3CHC(O)OH⁺": "singlet", "CH3CHC(O)OH⁻": "singlet"}, "in_ωB97M-V_eV": {"adiabatic ionisation energy": 8.45, "adiabatic electron affinity": 1.48}}, {"species": "H", "name": "hydrogen atom", "spins": {"H": "doublet", "H⁺": "singlet", "H⁻": "singlet"}, "in_ωB97M-V_eV": {"adiabatic ionisation energy": 13.45, "adiabatic electron affinity": 0.76}}], "thresholds": [{"bond dissociation energy at 0 K": "EtCOOH → CH3CHC(O)OH + H", "eV": {"ωB97M-V": 3.93, "PBE0-D3(BJ)": 3.76, "r²SCAN-D4": 3.68, "B2GP-PLYP-D3(BJ)": 3.87, "CCSD(T)": 3.98}, "agreement": "They agree on its sign, and span 0.30 eV (8% of ωB97M-V's).", "of_which_eV": {"zero-point": -0.38, "spin–orbit": 0.0}}, {"dissociative ionisation": "e⁻ + EtCOOH → CH3CHC(O)OH⁺ + H + 2 e⁻", "eV": {"ωB97M-V": 12.38, "PBE0-D3(BJ)": 12.28, "r²SCAN-D4": 12.26, "B2GP-PLYP-D3(BJ)": 12.37, "CCSD(T)": 12.5}, "agreement": "They agree on its sign, and span 0.24 eV (2% of ωB97M-V's).", "of_which_eV": {"zero-point": -0.33, "spin–orbit": 0.0}, "dissociation_energy_of_EtCOOH⁺_into_these_in_ωB97M-V_eV": 2.12}, {"dissociative ionisation": "e⁻ + EtCOOH → CH3CHC(O)OH + H⁺ + 2 e⁻", "eV": {"ωB97M-V": 17.38, "PBE0-D3(BJ)": 17.4, "r²SCAN-D4": 17.28, "B2GP-PLYP-D3(BJ)": 17.44, "CCSD(T)": 17.58}, "agreement": "They agree on its sign, and span 0.30 eV (2% of ωB97M-V's).", "of_which_eV": {"zero-point": -0.38, "spin–orbit": 0.0}, "dissociation_energy_of_EtCOOH⁺_into_these_in_ωB97M-V_eV": 7.13}, {"dissociative attachment": "e⁻ + EtCOOH → CH3CHC(O)OH⁻ + H", "eV": {"ωB97M-V": 2.45, "PBE0-D3(BJ)": 2.39, "r²SCAN-D4": 2.36, "B2GP-PLYP-D3(BJ)": 2.41, "CCSD(T)": 2.45}, "agreement": "They agree on its sign, and span 0.09 eV (4% of ωB97M-V's).", "of_which_eV": {"zero-point": -0.41, "spin–orbit": 0.0}}, {"dissociative attachment": "e⁻ + EtCOOH → CH3CHC(O)OH + H⁻", "eV": {"ωB97M-V": 3.16, "PBE0-D3(BJ)": 3.17, "r²SCAN-D4": 3.0, "B2GP-PLYP-D3(BJ)": 3.36, "CCSD(T)": 3.26}, "agreement": "They agree on its sign, and span 0.36 eV (11% of ωB97M-V's).", "of_which_eV": {"zero-point": -0.38, "spin–orbit": 0.0}}, {"ion pair": "e⁻ + EtCOOH → CH3CHC(O)OH⁺ + H⁻ + e⁻", "eV": {"ωB97M-V": 11.61, "PBE0-D3(BJ)": 11.69, "r²SCAN-D4": 11.58, "B2GP-PLYP-D3(BJ)": 11.86, "CCSD(T)": 11.78}, "agreement": "They agree on its sign, and span 0.28 eV (2% of ωB97M-V's).", "of_which_eV": {"zero-point": -0.33, "spin–orbit": 0.0}}]}, {"parts": [{"species": "CH2C(O)OH", "spins": {"CH2C(O)OH": "doublet", "CH2C(O)OH⁺": "singlet", "CH2C(O)OH⁻": "singlet"}, "in_ωB97M-V_eV": {"adiabatic ionisation energy, to CH2C(O)OH⁺ (rearranged)": 8.15, "adiabatic electron affinity": 1.75}, "notes": ["CH2C(O)OH⁺ has 1 stretched or broken C–O bond (2.34 Å) and 1 new C–O contact at a bonding distance (1.37 Å).", "In the search's def2-SVP, the lowest form with the neutral's bonds is a triplet 2.3 eV higher, which may not be a minimum."]}, {"species": "CH3", "name": "methyl radical", "spins": {"CH3": "doublet", "CH3⁺": "singlet", "CH3⁻": "singlet"}, "in_ωB97M-V_eV": {"adiabatic ionisation energy": 9.74, "adiabatic electron affinity": 0.05}}], "thresholds": [{"bond dissociation energy at 0 K": "EtCOOH → CH2C(O)OH + CH3", "eV": {"ωB97M-V": 3.7, "PBE0-D3(BJ)": 3.58, "r²SCAN-D4": 3.3, "B2GP-PLYP-D3(BJ)": 3.59, "CCSD(T)": 3.68}, "agreement": "They agree on its sign, and span 0.40 eV (11% of ωB97M-V's).", "of_which_eV": {"zero-point": -0.35, "spin–orbit": 0.0}}, {"dissociative ionisation": "e⁻ + EtCOOH → CH2C(O)OH⁺ (rearranged) + CH3 + 2 e⁻", "eV": {"ωB97M-V": 11.84, "PBE0-D3(BJ)": 11.94, "r²SCAN-D4": 11.77, "B2GP-PLYP-D3(BJ)": 11.75, "CCSD(T)": 11.81}, "agreement": "They agree on its sign, and span 0.19 eV (2% of ωB97M-V's).", "of_which_eV": {"zero-point": -0.3, "spin–orbit": 0.0}, "dissociation_energy_of_EtCOOH⁺_into_these_in_ωB97M-V_eV": 1.59}, {"dissociative ionisation": "e⁻ + EtCOOH → CH2C(O)OH + CH3⁺ + 2 e⁻", "eV": {"ωB97M-V": 13.43, "PBE0-D3(BJ)": 13.57, "r²SCAN-D4": 13.45, "B2GP-PLYP-D3(BJ)": 13.36, "CCSD(T)": 13.48}, "agreement": "They agree on its sign, and span 0.21 eV (2% of ωB97M-V's).", "of_which_eV": {"zero-point": -0.3, "spin–orbit": 0.0}, "dissociation_energy_of_EtCOOH⁺_into_these_in_ωB97M-V_eV": 3.18}, {"dissociative attachment": "e⁻ + EtCOOH → CH2C(O)OH⁻ + CH3", "eV": {"ωB97M-V": 1.94, "PBE0-D3(BJ)": 1.94, "r²SCAN-D4": 1.7, "B2GP-PLYP-D3(BJ)": 1.87, "CCSD(T)": 1.91}, "agreement": "They agree on its sign, and span 0.24 eV (12% of ωB97M-V's).", "of_which_eV": {"zero-point": -0.37, "spin–orbit": 0.0}}, {"dissociative attachment": "e⁻ + EtCOOH → CH2C(O)OH + CH3⁻", "eV": {"ωB97M-V": 3.64, "PBE0-D3(BJ)": 3.66, "r²SCAN-D4": 3.43, "B2GP-PLYP-D3(BJ)": 3.64, "CCSD(T)": 3.62}, "agreement": "They agree on its sign, and span 0.23 eV (6% of ωB97M-V's).", "of_which_eV": {"zero-point": -0.38, "spin–orbit": 0.0}}, {"ion pair": "e⁻ + EtCOOH → CH2C(O)OH⁻ + CH3⁺ + e⁻", "eV": {"ωB97M-V": 11.68, "PBE0-D3(BJ)": 11.93, "r²SCAN-D4": 11.86, "B2GP-PLYP-D3(BJ)": 11.65, "CCSD(T)": 11.72}, "agreement": "They agree on its sign, and span 0.28 eV (2% of ωB97M-V's).", "of_which_eV": {"zero-point": -0.32, "spin–orbit": 0.0}}]}], "notes": ["In ωB97M-V the lowest dissociative ionisation here is e⁻ + EtCOOH → CH3CH2CO⁺ + OH + 2 e⁻, at 11.38 eV. It's the lowest in the other methods too.", "In ωB97M-V the lowest dissociative attachment here is e⁻ + EtCOOH → CH3CH2CO2⁻ + H, at 1.42 eV. It's the lowest in the other methods too."]}, "structures": [{"species": "EtCOOH", "spin": "singlet", "starts_relaxed": {"by the learned potential": 32, "by DFT": 3}, "in_ωB97X-D3(BJ)": {"parts": [{"part": "CH3", "count": 1, "distances_Å": {"C–H": [1.091, 1.091, 1.092]}, "Hirshfeld_charge_e": 0.03}, {"part": "CH2", "count": 1, "distances_Å": {"C–C": 1.521, "C–H": [1.094, 1.094]}, "Hirshfeld_charge_e": 0.04}, {"part": "C", "count": 1, "distances_Å": {"C–C": 1.508}, "Hirshfeld_charge_e": 0.19}, {"part": "OH", "count": 1, "distances_Å": {"C–O": 1.353, "O–H": 0.968}, "Hirshfeld_charge_e": 0.01}, {"part": "O", "count": 1, "distances_Å": {"C–O": 1.203}, "Hirshfeld_charge_e": -0.28}], "zero_point_energy_eV": 2.485, "atoms_Å": "C 0.000 0.000 0.000; C 0.916 -1.153 0.383; C 2.284 -0.691 0.817; O 3.076 -1.733 1.160; O 2.665 0.448 0.868; H 0.425 0.577 -0.823; H -0.141 0.681 0.841; H -0.977 -0.378 -0.309; H 1.058 -1.850 -0.448; H 0.498 -1.747 1.201; H 3.926 -1.356 1.428"}}, {"species": "EtCOOH⁺", "spin": "doublet", "⟨S²⟩_in_ωB97M-V": 0.76, "starts_relaxed": {"by the learned potential": 54, "by DFT": 2}, "in_ωB97X-D3(BJ)": {"parts": [{"part": "CH3", "count": 1, "distances_Å": {"C–H": [1.089, 1.091, 1.092]}, "Hirshfeld_charge_e": 0.18, "Hirshfeld_spin": 0.04}, {"part": "CH2", "count": 1, "distances_Å": {"C–C": 1.532, "C–H": [1.092, 1.099]}, "Hirshfeld_charge_e": 0.2, "Hirshfeld_spin": 0.12}, {"part": "C", "count": 1, "distances_Å": {"C–C": 1.514}, "Hirshfeld_charge_e": 0.3, "Hirshfeld_spin": 0.05}, {"part": "OH", "count": 1, "distances_Å": {"C–O": 1.284, "O–H": 0.977}, "Hirshfeld_charge_e": 0.24, "Hirshfeld_spin": 0.04}, {"part": "O", "count": 1, "distances_Å": {"C–O": 1.239}, "Hirshfeld_charge_e": 0.09, "Hirshfeld_spin": 0.75}], "zero_point_energy_eV": 2.424, "atoms_Å": "C 0.000 0.000 0.000; C 1.122 0.685 -0.787; C 2.408 0.626 0.011; O 2.885 -0.508 0.375; O 2.916 1.728 0.265; H -0.893 0.041 -0.628; H 0.238 -1.042 0.212; H -0.220 0.527 0.930; H 1.386 0.167 -1.720; H 0.892 1.726 -1.025; H 3.715 -0.448 0.887"}}], "run_times": ["search over shapes, conformers and spins, with the learned potential OrbMol-v2, 6 runs (4 to 11 atoms): 13 to 41 s each on 4 vCPUs (AMD EPYC).", "ωB97X-D3(BJ) relaxations of a neutral species, with its vibrations, and its single points in four functionals and with spin–orbit coupling, and its ions at that structure, its Hartree–Fock orbitals and its dipole in small fields, in PySCF, 10 runs (1 to 11 atoms): 6 to 890 s each on 4 vCPUs (AMD EPYC).", "CCSD(T) in a quadruple-zeta basis, in PySCF, 21 runs (7 to 11 atoms): 26 to 628 s each on 8 vCPUs (AMD EPYC, Intel Xeon).", "search over the ions' shapes, conformers and spins, with the learned potential OrbMol-v2, 8 runs (4 to 11 atoms): 24 to 96 s each on 4 vCPUs (AMD EPYC).", "ωB97X-D3(BJ) relaxations of a cation, with its vibrations, and its single points in four functionals and with spin–orbit coupling, in PySCF, 10 runs (1 to 11 atoms): 4 to 678 s each on 4 vCPUs (AMD EPYC, Intel Xeon).", "ωB97X-D3(BJ) relaxations of an anion, in PySCF (11 atoms): 144 s on 4 vCPUs (AMD EPYC).", "CCSD(T) in a quadruple-zeta basis, in PySCF, 15 runs (1 to 7 atoms): 4 to 239 s each on 4 vCPUs (AMD EPYC, Intel Xeon).", "ωB97X-D3(BJ) relaxations of an anion, with its vibrations, and its single points in four functionals and with spin–orbit coupling, in PySCF, 9 runs (1 to 10 atoms): 4 to 703 s each on 4 vCPUs (AMD EPYC, Intel Xeon).", "ωB97X-D3(BJ) relaxations of a cation, with a single point in ωB97M-V, in PySCF (10 atoms): 25 s on 4 vCPUs (AMD EPYC)."]}